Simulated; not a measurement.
{"formula": "K3YF6", "space_group": "P2_1/c", "property": "relaxed structure and ground state", "method": {"name": "PBE+D3", "program": "dft", "in_general": "The crystal is relaxed with density functional theory in a plane-wave PAW code, using PBE+D3, with spin. That is PBE, a GGA functional, with the D3(BJ) correction for dispersion forces. DFT starts from a learned potential's guess (PET-MAD or PET-OMat) where that lies near the starting structure, and from the starting structure too where the guess goes far. A few collinear magnetic orders are tried wherever a moment survives, and the relaxation keeps the starting symmetry unless such an order lowers it. All this is at 0 K, for perfectly ordered crystals, without zero-point energy, spin–orbit coupling or a Hubbard U."}, "structure": {"cell": {"a": 6.33, "b": 6.59, "c": 10.94, "beta": 124.39}, "sites": [["K", "2a", 0, 0, 0], ["K", "4e", 0.2266, 0.0531, 0.7443], ["Y", "2d", 0.5, 0, 0.5], ["F", "4e", 0.1698, 0.1782, 0.4488], ["F", "4e", 0.255, 0.7305, 0.4248], ["F", "4e", 0.3955, 0.0619, 0.2761]], "relaxed_in": "PBE+D3", "starting_structure": "a calculated one from the Materials Project", "before_relaxation": {"space_group": "P2_1/c", "cell": {"a": 6.282, "b": 6.567, "c": 10.779, "beta": 124.17}, "sites": [["K", "2a", 0, 0, 0], ["K", "4e", 0.2237, 0.0563, 0.7431], ["Y", "2d", 0.5, 0, 0.5], ["F", "4e", 0.1695, 0.1776, 0.4501], ["F", "4e", 0.252, 0.7318, 0.4235], ["F", "4e", 0.3944, 0.0634, 0.2741]]}}, "values": {"volume_Å3_per_atom": 18.83, "density_g_per_cm3": 2.82, "formation_energy_eV_per_atom": -3.395, "band_gap_eV": 6.63, "least_direct_gap_eV": 6.72, "magnetic_order": "none"}, "notes_on_the_results": {"notes": ["Relaxed K₃YF₆: space group P2_1/c, 20 atoms in the primitive cell, 18.83 Å³ per atom, 2.82 g/cm³", "Neighbours: K1 has 6 F (2 at 2.58, 2 at 2.65 and 2 at 2.66 Å) [KF₆ octahedron, angles 83 to 97°]. K2 has 8 F at 2.64 to 3.44 Å [1 more F at 3.89 Å]. Y has 6 F (4 at 2.18 and 2 at 2.19 Å) [YF₆ octahedron]. F1 has 1 Y at 2.18 Å and 4 K (2 at 2.58 to 2.66 and 2 at 3.03 to 3.15 Å). F2 has 1 Y at 2.19 Å and 4 K (3 at 2.65 to 2.89 and 1 at 3.44 Å). F3 has 1 Y at 2.18 Å and 3 K (1 at 2.64, 1 at 2.65 and 1 at 2.70 Å). The shortest K–K distance is 3.68 Å and K–Y 3.75 Å.", "Formation energy: −3.395 eV per atom, from bcc K (space group Im-3m), hcp Y (space group P6_3/mmc) and F₂ molecules.", "Magnetism: no moments survive from a start with parallel spins.", "Band gap (PBE+D3): 6.63 eV, indirect, from the zone-boundary point k = (0.5, 0, 0) to Γ. The least direct gap is 6.72 eV, at Γ. Here k is in the reciprocal axes of the conventional cell."]}, "run_times": {"this_calculation": ["PBE+D3 single point, 2 runs (20 atoms): 11 s (24 k-points, spin-polarised) and 12 s (96 k-points) on 4 vCPUs (AMD EPYC).", "PBE+D3 relaxation (20 atoms, 24 k-points, 5 steps): 9 s on 4 vCPUs (AMD EPYC).", "PBE+D3 single point with band energies (20 atoms, 24 k-points, bands at 85 k-points): 8 s on 16 vCPUs (AMD EPYC).", "PBE+D3 single point with band energies (20 atoms, 24 k-points, bands at 39 k-points): 14 s on 4 vCPUs (AMD EPYC).", "s-dftd3, D3 dispersion energies at several volumes (20 atoms): 1 s on 4 vCPUs (AMD EPYC).", "Together these used 5.3 vCPU-minutes."]}}